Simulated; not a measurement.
{"formula": "RbFe2Cl6", "space_group": "C2", "property": "band gap", "method": {"name": "HSE06, without phonons or spin–orbit coupling", "program": "dft", "known_error": "In our tests on 44 magnetic insulators of 3d metals, HSE06 missed the measured gap, mostly an edge of absorption, by 0.7 eV on average, and was usually too wide."}, "notes": ["Whether the gap is direct is judged in the zone of the magnetic cell, which is twice as large as the crystal's primitive cell and folds its bands.", "The remaining notes are on the crystal's structure and ground state.", "r²SCAN+U+rVV10 can choose the wrong magnetic order, or give one to a crystal that really has none.", "With a U, an order of the d orbitals can distort a crystal far more than it really does."], "structure": {"cell": {"a": 12.786, "b": 14.54, "c": 6.015, "beta": 97.45}, "sites": [["Rb", "2a", 0, 0, 0], ["Rb", "2b", 0, 0.2483, 0.5], ["Fe", "4c", 0.1892, 0.5478, 0.4572], ["Fe", "4c", 0.1925, 0.7102, 0.9392], ["Cl", "4c", 0.1003, 0.8254, 0.7772], ["Cl", "4c", 0.1178, 0.4262, 0.2927], ["Cl", "4c", 0.1303, 0.2038, 0.0115], ["Cl", "4c", 0.1305, 0.6799, 0.2964], ["Cl", "4c", 0.137, 0.0452, 0.5171], ["Cl", "4c", 0.1404, 0.5571, 0.801]], "relaxed_in": "r²SCAN+U+rVV10 (U = 2.5 eV on Fe)", "starting_structure": "a calculated one from the Alexandria database"}, "values": {"band_gap_eV": 1.74, "gap_type": "indirect", "least_direct_gap_eV": 1.83, "sizes_of_the_largest_moments_within_atomic_spheres_μB": {"Fe": 3.91, "Cl": 0.17}}, "ground_state": {"method": "r²SCAN+U+rVV10", "program": "dft", "energy_above_hull_meV_per_atom": 95, "band_gap_eV": 1.23, "magnetic_order": "antiferromagnetic"}, "notes_on_the_results": {"notes": ["The remaining notes are on the crystal's structure and ground state.", "The crystal's relaxation began in space group C2/c with 18 atoms in the primitive cell, and didn't keep that symmetry."]}, "run_times": {"this_property": ["HSE06 single point with band energies (36 atoms, 6 k-points, bands at 6 k-points, spin-polarised): 3.3 min on 32 vCPUs (Intel Xeon)."]}}